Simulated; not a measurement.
{"formula": "Ni3VSe3S", "space_group": "R3m", "property": "magnetic ground state among collinear orders", "method": {"name": "r²SCAN", "program": "dft", "known_error": "On metals of V to Ni other than oxides and halides in our tests, it told rightly whether a magnet has a net moment or is an antiferromagnet in 82 of 96, made strong magnets' net moments 14% too large on average, and gave moments to 13 of 22 that have no magnetic order. Its competing phases and elements may have used one too. Put on one zero, their energies agreed within 0.13 meV per atom in nine of ten, but about one magnetic run in fifty ended in another state."}, "notes": ["The moments are spins alone, and a site's is that within a sphere whose radius is about 0.4 of its atom's shortest bond.", "Moments that are too large can reverse the polarisation's sign, as they do in iron.", "In our tests r²SCAN made most magnetic metals' net moments too large, a few by over half. A weak moment can be several times too large, and even a large one may not be real.", "Without a U, r²SCAN can turn an insulating sulfide or selenide with moments into a metal, as r²SCAN did GaV₄S₈ in our tests, though most such metals had no gap in HSE06 either."], "caution": "Some of these results are doubtful; see the notes after them.", "structure": {"cell": {"a": 7.578, "c": 9.413}, "sites": [["Ni", "9b", 0.1626, 0.8374, 0], ["V", "3a", 0, 0, 0.1703], ["Se", "9b", 0.1685, 0.8315, 0.2509], ["S", "3a", 0, 0, 0.9364]], "relaxed_in": "r²SCAN", "starting_structure": "a calculated one from the Open Quantum Materials Database"}, "values": {"magnetic_order": "ferromagnetic", "kind_of_order_is_decided_in_this_method": true, "net_moment_μB_per_formula_unit": 2.92, "magnetisation_T": 0.22, "site_moments_μB": {"Ni": 0.73, "V": 0.05, "Se": 0.09, "S": 0.08}, "spin_polarisation_at_fermi_level_percent": -65, "list_of_orders": [{"order": "parallel spins", "energy_meV_per_magnetic_atom": 0}, {"order": "spins opposed in none of the Ni–Ni pairs at 3.70 Å, 1/3 at 3.83 Å and 1/3 at 5.38 Å", "energy_meV_per_magnetic_atom": 18.3}, {"order": "spins opposed in 2/3 of the Ni–Ni pairs at 3.70 Å, 1/3 at 3.83 Å and 1/3 at 5.38 Å", "energy_meV_per_magnetic_atom": 19.1}, {"order": "spins opposed in 2/3 of the Ni–Ni pairs at 3.70 Å, 2/3 at 3.83 Å and 2/3 at 5.38 Å (0.5 μB on Ni)", "energy_meV_per_magnetic_atom": 37}]}, "ground_state": {"method": "r²SCAN", "program": "dft", "energy_above_hull_meV_per_atom": 18}, "notes_on_the_results": {"notes": ["By their coarse meshes of k-points, the list's energies can be several meV off.", "The polarisation is averaged over about 0.1 eV, and is negative since it favours the minority spin.", "This is the lowest state found from 13 collinear starts. The list's distances and energies, per Ni, are from rougher runs with fewer k-points, on the structure relaxed from parallel spins. With the two compared states relaxed and with the full k-points, the best other state lies 17.7 meV per Ni higher. The list leaves out further states, from +38 up.", "It isn't a half-metal: the majority spin has a gap of 1.12 eV, but the Fermi level lies 0.16 eV below it."]}}